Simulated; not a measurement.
{"formula": "MgCdSe2", "space_group": "P3m1", "property": "point defect", "of": {"defect": "Se vacancy", "site": ["Se", "1a", 0, 0, 0.6285]}, "method": {"name": "HSE06 supercell at one k-point, with the atoms held where r²SCAN+rVV10 left them after a search in PBEsol, and corrected for its size", "program": "VASP 6.6.1, with our DFT code for the band gap and the permittivities, and pydefect 0.10.1 for the correction", "known_error": "Seven anion vacancies' levels were 0.5 eV from measured ones on average."}, "notes": ["Charges from +2 to −2 were calculated, in a supercell of 48 atoms whose images lie 11.0 Å apart. There, at one mean-value k-point, away from Γ, VASP relaxed 14 defect structures with PBEsol, and then, with r²SCAN+rVV10, the best at each charge that the defect held. A relaxation stops, often at its first step in the second functional, once it is predicted to gain under 4 meV more in the first or 8 meV in the second, and that gain is counted. One that runs out of steps may have up to 50 meV left. The size correction (after Kumagai and Oba) uses a static permittivity of 7.8 to 8.2 by axis. Of two sites it is on the one that is lowest at a charge of +2, by 0.66 eV in PBEsol. Its other charges were started only there, and on another site its levels may differ.", "Only the nearest neighbours are listed, so longer bonds may be left out.", "The remaining notes are on the crystal's structure and ground state.", "The gap in r²SCAN+rVV10 is typically 20 to 30% too narrow, by our tests."], "structure": {"cell": {"a": 4.262, "c": 6.922}, "sites": [["Mg", "1a", 0, 0, 0], ["Cd", "1b", "1/3", "2/3", 0.4932], ["Se", "1a", 0, 0, 0.6285], ["Se", "1b", "1/3", "2/3", 0.1111]], "relaxed_in": "r²SCAN+rVV10", "starting_structure": "a calculated one from the Open Quantum Materials Database"}, "values": {"host_band_gap_eV": 2.36, "stable_charges": [2, 0], "transition_levels": [{"charges": "+2/0", "above_valence_band_eV": 1.25, "below_conduction_band_eV": 1.12}]}, "ground_state": {"method": "r²SCAN+rVV10", "program": "our DFT code", "energy_above_hull_meV_per_atom": 13, "magnetic_order": "none"}, "notes_on_the_results": {"notes": ["VASP then ran HSE06 on four of the defect's structures and on the perfect cell, with the atoms held. Those are the states that were stable in r²SCAN or might become so, and the hybrid hasn't tested any other charge. The valence-band top is the perfect cell's highest level, moved by r²SCAN's step from its k-point to the true top, and the gap of 2.4 eV is HSE06's by our DFT code.", "As the Fermi level rises through the gap, the defect's charge goes from +2 to 0. (+2/0) lies 1.25 eV above the valence-band top and 1.12 eV below the conduction-band bottom. It takes more than one electron at once (negative U), and there the charge +1 lies 0.50 eV higher. No negative state was found to be stable in the gap.", "Counting from the valence-band top, the study from r²SCAN+rVV10's energies, in the same gap, has (+2/0) at 1.03 eV.", "At a charge of +2, one Mg atom nearby moves 1.3 Å away from the site, and then has 4 Se at 2.54 to 2.84 Å. At a charge of 0, one Mg atom nearby moves 1.3 Å away from the site, and then has 4 Se at 2.54 to 2.80 Å."]}, "run_times": {"this_property": ["Our DFT code, r²SCAN single point, 2 runs (4 atoms): 7 s (108 k-points) and 9 s (450 k-points) on 4 vCPUs (AMD EPYC).", "Our DFT code, r²SCAN single point with band energies, 2 runs (4 atoms, 108 k-points): 6 s (bands at 3 k-points) and 8 s (bands at 69 k-points) on 4 vCPUs (AMD EPYC).", "Our DFT code, HSE06 single point (4 atoms, 108 k-points): 12 s on 16 vCPUs (Intel Xeon).", "Our DFT code, r²SCAN single point with band energies (4 atoms, 240 k-points, bands at 4 k-points): 10 s on 4 vCPUs (Intel Xeon).", "Our DFT code, r²SCAN DFPT Γ-point phonons, permittivity and Born charges with their ground state (4 atoms, 196 k-points, further k-points of its own for the field's response): 58 s on 4 vCPUs (Intel Xeon).", "pydefect, finite-size charge corrections, 18 runs: 2 to 4 s each on 4 vCPUs, summing to 46 s.", "Its runs, timed or not, include those on the perfect crystal, and the semilocal search for the defect's structures."]}}